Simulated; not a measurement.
{"formula": "Li2ZnS2", "space_group": "P3m1", "property": "orbital make-up of the electronic states", "method": {"name": "r²SCAN, with Löwdin's projections of the states", "program": "our DFT code", "known_error": "In our tests on 61 crystals, our DFT code and VASP agreed within 0.05 eV on a centre and 1 point on a share nine times in ten, but another choice of orbitals often changes a share by 10 to 60% of itself, and typically moves a centre by 0.1 eV, or by 0.3 for an early metal's d and 0.7 for a metal's p."}, "notes": ["Our DFT code projects the states on free atoms' orbitals, made orthogonal by Löwdin's method, and our own script averages over energy, so counts and shares are approximate.", "A shell's centre is the mean energy of the middle 80% of its filled states, over all its element's atoms, and its marks are the means around their 10% and 90% points. Its count includes its share of the bonds, so a formally empty shell has one too.", "In our tests against measurement (in arXiv:1505.05245 and arXiv:2007.11150), r²SCAN put the d states of Zn and Cd 1.6 to 3.2 eV too high.", "Energies are from the valence-band top, and states are counted down to −17 eV. A shell may have gaps between its marks, so its centre is a mean and needn't be a level. Weight in a distant band can pull a mark far out, and the centre too.", "The shares of the highest filled and the lowest empty state are means over any states that are degenerate with them. Those within 0.3 eV can differ, since a flatter band nearby can outweigh that state.", "The remaining notes are on the crystal's structure and ground state.", "The gap in r²SCAN is typically 20 to 30% too narrow, by our tests."], "caution": "Some of these results are doubtful; see the notes after them.", "values": {"filled_shells": {"Zn 3d": {"electrons_per_atom": 10.0, "centre_eV": -6.15, "lower_mark_eV": -6.4, "upper_mark_eV": -5.5}, "S 3p": {"electrons_per_atom": 5.3, "centre_eV": -1.95, "lower_mark_eV": -4.4, "upper_mark_eV": -0.7}}, "shares_within_0.3_eV_of_the_valence_band_top_percent": {"S 3p": 95, "Zn 3d": 4, "the rest": 1}, "shares_within_0.3_eV_of_the_conduction_band_bottom_percent": {"S 3p": 10, "the rest": 90}, "shares_of_the_highest_filled_state_percent": {"S 3p": 94, "Zn 3d": 4, "the rest": 1}, "shares_of_the_lowest_empty_state_percent": {"S 3p": 5, "the rest": 95}}, "structure": {"cell": {"a": 3.881, "c": 6.333}, "sites": [["Li", "1a", 0, 0, 0], ["Li", "1b", "1/3", "2/3", 0.2938], ["Zn", "1c", "2/3", "1/3", 0.7289], ["S", "1a", 0, 0, 0.6033], ["S", "1c", "2/3", "1/3", 0.1011]], "relaxed_in": "r²SCAN", "starting_structure": "a calculated one, made by putting other elements into a structure from the Materials Project or the Crystallography Open Database and relaxing it with the learned potential PET-OMat"}, "ground_state": {"method": "r²SCAN", "program": "our DFT code", "energy_above_hull_meV_per_atom": 42, "magnetic_order": "none"}, "notes_on_the_results": {"notes": ["The rest of the states lies in shells that aren't named, such as most elements' outer s, or in no orbital, as between the atoms. At the conduction-band bottom it is so large that the named shells are a poor description. Most metals' empty p shells aren't projected on, so their neighbours' counts and shares take in part of that weight."]}, "run_times": {"this_property": ["Our DFT code, r²SCAN single point with density of states (5 atoms, 256 k-points, 2,601-point k-mesh for the density of states): 24 s on 4 vCPUs (Intel Xeon)."]}}